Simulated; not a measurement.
{"formula": "ThRu4B4", "space_group": "I4_1/acd", "property": "relaxed structure and formation energy", "method": {"name": "r²SCAN", "program": "our DFT code", "known_error": "On alloys and other crystals with few anions or none in our tests, it missed measured formation enthalpies by 0.05 eV per atom and volumes by 1.5% on average. Its competing phases and elements may have used any of our builds. Put on one zero, their energies agreed within 0.13 meV per atom in nine of ten, but about one magnetic run in fifty ended in another state."}, "notes": ["A learned potential took the relaxation's first steps, and DFT finished it. No distortion of lower symmetry was looked for, except any that an order of spins or orbitals brings, so the crystal may be unstable against one.", "The values with spin–orbit coupling rest on a further run, with no atom moved. All the others leave it out. In our tests on ThN and ThTe, the coupling raised the formation energy by 0.01 eV per atom in our DFT code, but by 0.06 and 0.03 in VASP.", "The hull is built from a list of measured and predicted phases of these elements, in the same method. Most of those were relaxed by a learned potential and then loosely by DFT, which in a few left the potential's cell as it was.", "In our tests the cohesive energies of 22 transition metals missed by 0.4 eV per atom on average, and a compound carries its elements' errors in proportion.", "In our tests the cohesive energies of Th to Cm missed by up to 1 eV per atom.", "The states at the Fermi level are averaged over about 0.1 eV.", "The formation energy is relative to fcc Th, hcp Ru and α-rhombohedral B.", "Our list of phases has no other structure of this formula, so none was compared.", "Thorium has no stable isotope, so this crystal is radioactive."], "values": {"formation_energy_eV_per_atom": -0.583, "energy_above_hull_meV_per_atom": 0, "cohesive_energy_eV_per_atom": 6.79, "band_gap_eV": 0.0, "states_at_fermi_level_per_eV_per_atom": 0.13, "unenhanced_sommerfeld_coefficient_mJ_per_K2_per_mol_of_atoms": 0.3, "density_g_per_cm3": 10.49, "volume_Å3_per_atom": 11.95, "magnetic_order": "none", "formation_energy_with_spin_orbit_eV_per_atom": -0.583, "band_gap_with_spin_orbit_eV": 0.0, "dimensions_of_bonding": 3, "is_polar": false, "nearest_neighbours_Å": {"B–B": 1.81, "Ru–B": 2.14, "Th–Ru": 2.96}, "neighbours": {"Th": "12 Ru (4 at 2.96, 4 at 3.18 and 4 at 3.24 Å) and 12 B (4 at 3.02, 4 at 3.04 and 4 at 3.20 Å)", "Ru": "5 B at 2.14 to 2.30 Å, 6 Ru at 2.71 to 3.16 Å and 3 Th (1 at 2.96, 1 at 3.18 and 1 at 3.24 Å)", "B": "1 B at 1.81 Å, 5 Ru at 2.14 to 2.30 Å and 3 Th (1 at 3.02, 1 at 3.04 and 1 at 3.20 Å)"}, "lowest_mixture_of_other_formulas": [{"formula": "ThRu2B2", "space_group": "Fddd", "share_of_atoms": 0.556, "formation_energy_eV_per_atom": -0.642, "structure_is_from": "the Materials Project"}, {"formula": "RuB", "space_group": "P-6m2", "share_of_atoms": 0.444, "formation_energy_eV_per_atom": -0.356, "structure_is_by_analogy": true}], "energy_above_that_mixture_meV_per_atom": -68}, "structure": {"origin_choice": 2, "cell": {"a": 7.534, "c": 15.165}, "sites": [["Th", "8b", 0, 0.25, 0.125], ["Ru", "32g", 0.1142, 0.1045, 0.4362], ["B", "32g", 0.1467, 0.0837, 0.2928]], "relaxed_in": "r²SCAN", "before_relaxation": {"source": "a calculated one from the Materials Project", "space_group": "I4_1/acd", "origin_choice": 2, "cell": {"a": 7.576, "c": 15.241}, "sites": [["Th", "8b", 0, 0.25, 0.125], ["Ru", "32g", 0.1144, 0.1048, 0.4364], ["B", "32g", 0.146, 0.0827, 0.2927]]}}, "notes_on_the_results": {"notes": ["The relaxed crystal is itself among the listed phases, one from the Materials Project, and the Materials Project or the COD lists a sample in its space group.", "No lower state came from starting with parallel spins."]}, "run_times": {"relaxation_and_ground_state": ["The learned potential PET-MAD, first guess at the structure, which DFT may not use (36 atoms): 14 s on 4 vCPUs (AMD EPYC).", "Our DFT code, r²SCAN single point, 2 runs (36 atoms): 18 s (75 k-points, light settings) and 22 s (3×3×3 k-mesh, spin-polarised) on 4 vCPUs (AMD EPYC).", "Our DFT code, r²SCAN single point, 3 runs (36 atoms): from 13 s (75 k-points, spin-polarised, light settings) to 16 s (200 k-points) on 16 vCPUs (AMD EPYC), summing to 43 s.", "Our DFT code, r²SCAN relaxation (36 atoms, 5×5×5 k-mesh, 5 steps): 20 s on 16 vCPUs (AMD EPYC).", "Our DFT code, r²SCAN single point with band energies (36 atoms, 147 k-points, bands at 70 k-points): 32 s on 16 vCPUs (AMD EPYC).", "Our DFT code, r²SCAN single point with density of states (36 atoms, 75 k-points, 600-point k-mesh for the density of states): 25 s on 16 vCPUs (AMD EPYC).", "Our DFT code, r²SCAN+SOC single point with density of states (36 atoms, 75 k-points, 600-point k-mesh for the density of states): 83 s on 16 vCPUs (AMD EPYC).", "Together these used 58 vCPU-minutes."]}}